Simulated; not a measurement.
{"formula": "Ti8IrSi2", "space_group": "C2/m", "property": "optical response and colour of a metal", "method": {"name": "r²SCAN", "program": "dft", "known_error": "In our tests on 21 metals, its reflectance near 633 nm missed the measured one by 4 percentage points in the median, but by 19 to 28 in copper, TiN and AuAl₂, and in an earlier test by 38 in VN."}, "notes": ["The spectrum is that of independent particles, without local fields or spin–orbit coupling. The free electrons' damping isn't calculated, but taken as 0.1 eV. The transitions between bands are smeared by 0.1 eV, and their lifetimes, which would smooth peaks and dips, are left out.", "A reflectance is a flat surface's at normal incidence, and the colour is that of its mirror reflection in daylight. They and ε are means over polarisations. The film is free-standing and has that mean ε, and the sunlight is AM1.5G. The sphere is far smaller than the wavelength, and a value for a range is a mean over photon energy.", "The lowest plasmon is taken as the first energy at which ε₁ rises through zero with an ε₂ under 2, or under 5 if that zero is sharp. The strongest peak of energy loss can lie far higher. Over 8 eV ε₁ often grazes zero, so the plasmon can be many eV wide, and another zero could have counted. Its energy hasn't been tested against measurement."], "structure": {"cell": {"a": 14.57, "b": 3.968, "c": 6.664, "beta": 114.3}, "sites": [["Ti", "4i", 0.0865, 0, 0.4529], ["Ti", "4i", 0.1734, 0, 0.9198], ["Ti", "4i", 0.318, 0, 0.7271], ["Ti", "4i", 0.4658, 0, 0.2067], ["Ir", "2a", 0, 0, 0], ["Si", "4i", 0.3094, 0, 0.3281]], "relaxed_in": "r²SCAN", "starting_structure": "a calculated one from the Alexandria database"}, "values": {"unscreened_plasma_energy_of_free_electrons_eV": 2.09, "least_unscreened_plasma_energy_over_polarisations_eV": 1.89, "polarisation_of_plasmon_and_onset": "in the direction in which the crystal conducts best", "lowest_plasmon_eV": 17.45, "interband_onset_eV": null, "reflectance_percent": {"450 nm": 50, "550 nm": 53, "633 nm": 54, "650 nm": 54}, "permittivity_at_633_nm": {"ε1": 1.2, "ε2": 22}, "interband_ε2": {"0.5 eV": 81, "0.75 eV": 55, "1 eV": 40, "1.25 eV": 34, "1.5 eV": 28, "2 eV": 22, "3 eV": 16, "5 eV": 8.7}, "colour_CIELAB": {"L*": 78, "a*": 0, "b*": 3, "C*": 3}, "sunlight_absorbed_by_an_opaque_piece_percent": 42, "daylight_through_a_10_nm_film_percent": 22, "width_of_hyperbolic_range_eV": 0.0, "absorption_of_a_small_sphere_in_water_um2_per_um3": {"400 to 700 nm": 14, "700 to 1350 nm": 4.7}, "mean_interband_ε2_from_800_to_2500_nm": 45}, "ground_state": {"method": "r²SCAN", "program": "dft", "energy_above_hull_meV_per_atom": 102, "magnetic_order": "none"}, "notes_on_the_results": {"notes": ["The free electrons' plasma energy is 2.09 eV (2.2 nearly perpendicular to the bc plane, 2.2 along b and 1.9 at 5° from c). The plasmon is given for light polarised in the direction in which the crystal conducts best. That polarisation's ε₁ first rises through zero at 1.82 eV, but with an ε₂ of 19 that is too damped to count as a plasmon. The lowest zero that is sharp, or has little loss, is the plasmon at 17.45 eV.", "For light polarised in the direction in which the crystal conducts best, the ε₂ of the transitions between bands is already over 1 at 0.3 eV, the lowest energy that is looked at, so no onset is given. A clear window, in which it stays under 1 just above the plasmon, is looked for only where the plasmon lies under 5 eV.", "At 633 nm, by axis, ε is −0.61 + 23i at 32° from c, 2.2 + 25i along b and 2.2 + 18i at 56° from a. Depending on the polarisation, the reflectance runs from 50 to 57%, a contrast of 7 points.", "The absorption of a small sphere of it in water has no strong, clear peak between 0.5 and 5 eV, but rises to 60 μm² per μm³ by 5 eV. The sphere's plasmon needs ε₁ near −3.5 and a small ε₂.", "From 0.3 eV, the lowest energy that is looked at, to 3.94 eV, ε₁ is negative for one polarisation and positive for another. But to count as hyperbolic it has to be larger in size than ε₂ in both, and no such range is 0.05 eV wide. Within that stretch it comes nearest at 0.41 eV, where ε is −20 + 102i along b and 18 + 92i nearly perpendicular to the ab plane."]}, "run_times": {"this_property": ["r²SCAN single point with independent-particle optics (11 atoms, 384 k-points, 160 bands, k·p interpolation between the k-points): 83 s on 16 vCPUs (Intel Xeon)."]}}